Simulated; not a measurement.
{"formula": "LiMnHP2O7", "space_group": "P-1", "property": "magnetic ordering temperature, exchange couplings and magnons", "method": {"name": "r²SCAN+U (U = 1.7 eV on Mn) fit to collinear orders' energies, with a classical Monte Carlo", "program": "The DFT code and UppASD 6.0.2", "known_error": "On oxides and fluorides with a U it was mostly too low, and came within a quarter of the measured ordering temperature for 7 of 9 in our first test but only 1 of 11 in a second, where it gave 0.1 to 2 times the measured one, and it was far too high for a ferromagnetic iodide."}, "notes": ["The couplings are from the energies of collinear orders, with the relaxed crystal held. 16 runs were made, in cells of up to 48 atoms. The k-meshes have 18 to 36 points.", "The magnons are from linear spin-wave theory without anisotropy.", "The Curie–Weiss temperature is much rougher than an ordering temperature, and can have the wrong sign where couplings compete.", "A coupling's neighbours are the number of such pairs that an atom of its first site has, on average.", "With the same couplings, quantum spins S would have mean-field and Curie–Weiss temperatures (S + 1)/S times as large as these classical ones.", "With a U the couplings and magnons may still be too strong. Classical spins order too low, which can hide that in the temperature.", "The remaining notes are on the crystal's structure and ground state.", "In our tests on oxides of divalent Mn or Ni, the gap in r²SCAN with a U was mostly too narrow, by up to 1.8 eV.", "r²SCAN+U can choose the wrong magnetic order, or give one to a crystal that really has none."], "structure": {"cell": {"a": 6.496, "b": 6.462, "c": 6.577, "alpha": 88.19, "beta": 69.4, "gamma": 82.95}, "sites": [["Li", "2i", 0.2266, 0.3938, 0.343], ["Mn", "2i", 0.1046, 0.1526, 0.7757], ["H", "2i", 0.347, 0.6599, 0.9957], ["P", "2i", 0.227, 0.6577, 0.7296], ["P", "2i", 0.36, 0.892, 0.3157], ["O", "2i", 0.0537, 0.8251, 0.8629], ["O", "2i", 0.1283, 0.481, 0.6649], ["O", "2i", 0.2284, 0.0953, 0.4219], ["O", "2i", 0.2314, 0.7639, 0.2199], ["O", "2i", 0.3889, 0.7477, 0.5163], ["O", "2i", 0.3915, 0.5809, 0.8508], ["O", "2i", 0.4054, 0.0957, 0.8287]], "relaxed_in": "r²SCAN+U (U = 1.7 eV on Mn)", "starting_structure": "a calculated one from the Materials Project"}, "values": {"neel_temperature_K": 5.3, "mean_field_temperature_K": 9.1, "curie_weiss_temperature_K": -7.6, "model_keeps_the_order": true, "magnon_bandwidth_meV": 1.0, "fastest_magnon_speed_km_per_s": 0.56, "slowest_magnon_speed_km_per_s": 0.18, "mean_spins_with_what_they_induce_μB": {"Mn": 5.0}, "chief_couplings": [{"pair": "Mn–Mn", "distance_Å": 3.45, "neighbours": 1, "spins": "parallel", "J_meV": 0.16}, {"pair": "Mn–Mn", "distance_Å": 4.84, "neighbours": 1, "spins": "parallel", "J_meV": 0.03}, {"pair": "Mn–Mn", "distance_Å": 5.22, "neighbours": 1, "spins": "opposed", "J_meV": -0.52}, {"pair": "Mn–Mn", "distance_Å": 5.32, "neighbours": 1, "spins": "opposed", "J_meV": -1.06}, {"pair": "Mn–Mn", "distance_Å": 6.46, "neighbours": 2, "spins": "opposed", "J_meV": -0.03}, {"pair": "Mn–Mn", "distance_Å": 6.5, "neighbours": 2, "spins": "opposed", "J_meV": -0.26}]}, "ground_state": {"method": "r²SCAN+U", "program": "dft", "energy_above_hull_meV_per_atom": 26, "magnetic_order": "antiferromagnetic"}, "notes_on_the_results": {"notes": ["They are fitted to E = −Σ J e·e over pairs of unit vectors, so a positive J favours parallel spins. There are 7 couplings, out to 6.5 Å, which take in those of longer bonds. Of the couplings, 1 is too small to tell from none, and taken as none. The fit misses the energies by 0.01 meV per spin, where those energies span 2.3 meV per spin.", "All of one atom's couplings add up to: Mn +2.35 meV. In such a sum each counts as positive where it favours this order. In the model, parallel spins lie 2.2 meV per spin above this order, with the structure held.", "In the model this order is stable against every small turn, so no spiral, canting or other order lies lower."]}, "run_times": {"this_property": ["r²SCAN+U single point, 16 runs (spin-polarised): from 14 s (24 atoms, 36 k-points) to 34 s (48 atoms, 24 k-points) on 16 vCPUs (Intel Xeon), summing to 6.0 min.", "UppASD, classical Heisenberg Monte Carlo temperature scan with the model's ground state and spin waves (4 spins and 16 couplings per cell, supercells of some thousands of spins): 18 s on 16 vCPUs (AMD EPYC).", "Together these used 1.7 vCPU-hours."]}}